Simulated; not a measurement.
{"defect": "N in place of O", "place": "9.7 Å from the electrode's outer plane at interface 1, in the monoclinic HfO₂", "stack": "monoclinic HfO₂(010) between Pt(111) electrodes", "series": ["N in place of O, in a stack of monoclinic HfO₂(010) between Pt(111) electrodes, by its depth", "Impurities in place of O in the middle of the oxide, in a stack of monoclinic HfO₂(010) between Pt(111) electrodes, by the element", "N in place of O in the middle of the oxide, for monoclinic HfO₂ between electrodes, by the electrode"], "model": "The clean cell has 248 atoms and an area of 107 Å², with sides of 11.0 and 10.2 Å. It repeats the electrode and the oxide with no vacuum, so it's a shorted capacitor with two interfaces, whose outer planes of metal are 21.2 Å apart. The electrode is 5 atomic planes of fcc Pt(111). It's strained by +2.0% and −2.7% in the plane, to fit the oxide, which has r²SCAN's lattice. The oxide has its exact formula, with no further oxygen for the electrode. From interface 1 to 2, its planes of 8 cations have 8, 16, 16, 16, 16, 16, 16 and 8 O atoms before, between and after them. The learned potential PET-MAD annealed its faces from 2200 K, with springs that kept the electrode whole and the layers from mixing. r²SCAN took the lowest of 3 such stacks, tried 28 local disturbances on it (none of the last round lowered it by over 0.06 eV), and relaxed its atoms and period. It is one model, and a real interface has many structures.", "method": "Plane-wave PAW DFT, with waves that fade out about a cutoff of 510 eV and end at 561, a shifted 2×2×1 k-mesh and 0.2 eV of Gaussian smearing, extrapolated to none. The meta-GGA r²SCAN and the screened hybrid HSE06 each relaxed all the atoms, and the meta-GGA LAK is a single point on r²SCAN's structures. Each functional's last run had a search for lower electronic states, and a free spin unless a note says otherwise. A hybrid gives the oxide the widest gap of these, and is the least suited to the metal. The learned potential PET-MAD relaxed 13 starts at this site. r²SCAN relaxed 1 of the resulting forms, and then the lowest with its ions moved as for a higher and a lower charge. HSE06 began from r²SCAN's lowest, from any near rival of another charge, and with those moves if a level lay near the Fermi level. Before r²SCAN's lowest form was chosen, another learned potential relaxed 64 distortions of the best so far, which gave no new form to try. The lattice is the clean stack's. Every formation energy includes r²SCAN's step to a 4×4×1 mesh, which is −0.00 eV. The oxide's band edges are its bulk's in the same functional, lined up by the potential at its inner atoms. The cell is neutral, so any charge on the defect comes from the electrodes, whose Fermi level sets it. Every value is for this cell's 9.4 × 10¹³ defects per cm², with no correction to a lone defect. Inside the oxide that density favours smaller charges, lowers a positive defect's levels and raises a negative one's. No value has vibrations or temperature.", "known_errors": "Against 10 measured barriers for electrons, in stacks with stoichiometric interfaces, HSE06 was 1.34 eV off on average (42% of their size), mostly too low. That failed our check, as it did no better between like cases than predicting no change. Against 8 measured barriers for electrons, in stacks with oxidised interfaces, HSE06 was 0.80 eV off on average (25% of their size), mostly too low. That failed our check, as it did no better between like cases than predicting no change. A defect's shift of the barrier had the measured sign in 9 of 9 cases in HSE06, as a median over sites, though 7 of those medians were under 0.1 eV. No formation energy or size of a shift was checked. Where this model's barriers differ from a real gate's, a defect inside the oxide can take another charge there, and its energy differs by about its charge times that. In r²SCAN, doubling the cell's area (at one k-point) lowered the formation energies of charged defects inside the oxide by 0.07 to 0.21 eV in HfO₂ (four cases, averaging 3.5% of their mean size) and by 0.4 to 0.5 eV in SiO₂ (three, 23%). It moved two in amorphous Al₂O₃ by −0.1 and +0.7 eV, the second of which had rebuilt the small cell's glass, and two at an interface by up to 0.06 eV. A harder search, from other random starts, agreed within 0.02 eV in 22 of 23 sampled cases, and lowered one O vacancy in a glass by 1.4 eV (23%). Both used only PET-MAD. Further starts from another learned potential lowered 5 of 50 cases by over 0.1 eV, by a median of 0.4 eV (19%) and up to 4.8, and the method says whether this case had those. No search annealed, so a lower form can still be missed, above all in a glass.", "notes": ["With a free spin HSE06 makes a false magnet of this electrode (0.34 μB on its average atom), which its values here include.", "With a free spin LAK makes a false magnet of this electrode (0.29 μB on its average atom), which its values here include."], "conventions": "A formation energy exchanges atoms with N₂ molecules and O₂ molecules. Edges and peaks count from the Fermi level, and the near atoms' places from the defect, with z rising through the oxide from interface 1 to 2. The barrier runs from the Fermi level to the oxide's conduction edge, and HSE06's is for its own relaxed stack. The bands' shift fades towards a far electrode because the two are shorted. A peak is one in the density of Kohn–Sham states on the oxide's atoms near the defect, between −5 and +2.8 eV, and isn't a charge transition level. An orbital of both spins that lay wholly on those atoms would count as two states. The defect's charge state counts from the clean site, and is inferred from the count of electrons, the spin and the electrode's gain of Bader electrons, where those agree. Other charge states are given if they were found within 0.7 eV in r²SCAN, or 0.35 in HSE06. The electrode's gain is a tenth to four fifths of the charge, since the oxide's polarisation offsets part of it, and its outer layer can take part.", "the_site_in_the_clean_stack_in_r²SCAN": [{"atom": "O158", "bonds_angstrom": ["Hf 2.04", "Hf 2.05", "Hf 2.15"], "bader_charge": -1.34}], "formation_energy_eV": {"HSE06": 4.62, "LAK": 4.74, "r²SCAN": 4.58}, "inferred_charge_state": {"HSE06": "−1", "LAK": "−1", "r²SCAN": "−1"}, "electron_barrier_of_the_clean_interface_eV": {"HSE06": 2.62, "LAK": 2.37, "r²SCAN": 2.26}, "agreement_of_the_functionals": {"formation_energy": "the same sign in all, with a spread of 0.16 eV, or 3% of its mean size"}, "relaxed_structure": {"HSE06": {"bonds_angstrom": {"N249": {"Hf142": 1.99, "Hf165": 2.0, "Hf164": 2.08}}, "largest_move_of_a_host_atom_angstrom": {"within 5 Å": 0.09, "beyond": 0.09}, "near_atoms_angstrom": {"N249": [0.0, 0.0, 0.0], "Hf142": [0.32, -1.29, -1.47], "Hf165": [0.75, 1.53, 1.05], "Hf164": [-1.98, -0.09, 0.62], "O151": [-1.65, -1.96, -0.46], "O171": [-1.26, 1.46, 1.78], "O146": [2.4, -1.24, -0.95], "O147": [-2.44, 1.26, -0.82], "O182": [1.08, 0.27, 2.67], "O134": [1.16, 0.15, -2.71], "O153": [2.33, 1.76, -0.44], "O178": [-1.25, -1.52, 2.27], "O149": [-0.04, 2.99, -0.42], "O155": [0.77, -3.11, -0.38], "Hf167": [-0.79, -3.27, 1.09], "O130": [-1.22, -1.5, -2.98], "O175": [1.11, -2.69, 2.14]}}, "r²SCAN": {"bonds_angstrom": {"N249": {"Hf142": 1.99, "Hf165": 2.0, "Hf164": 2.08}}, "largest_move_of_a_host_atom_angstrom": {"within 5 Å": 0.1, "beyond": 0.08}}}, "electrons": {"HSE06": {"oxide_edges_nearest_the_defect_in_the_clean_stack_eV": {"valence": -3.14, "conduction": 2.54}, "those_edges_as_the_layer_of_defects_shifts_them_eV": {"valence": -2.79, "conduction": 2.89}, "peaks_that_it_adds_in_that_gap": [{"eV": -2.55, "state": "filled", "states_on_the_near_atoms": 1.9, "mostly_on": ["N249"]}, {"eV": -1.98, "state": "filled", "states_on_the_near_atoms": 2.9, "mostly_on": ["N249"]}], "bader_electrons_gained_by_the_electrode": -0.39, "bader_charges": {"N249": -1.71, "Hf142": 2.68, "Hf165": 2.69, "Hf164": 2.71}, "their_changes_from_the_clean_stack": {"Hf142": -0.09, "Hf165": -0.08, "Hf164": -0.06}, "spin_on_the_near_atoms_muB": 0.0, "shift_of_the_oxide's_bands_eV_by_distance_from_that_interface": {"4 Å": 0.17, "7 Å": 0.29, "11 Å": 0.34, "14 Å": 0.26, "17 Å": 0.16}}, "LAK": {"oxide_edges_nearest_the_defect_in_the_clean_stack_eV": {"valence": -2.5, "conduction": 2.3}, "those_edges_as_the_layer_of_defects_shifts_them_eV": {"valence": -2.16, "conduction": 2.64}, "peaks_that_it_adds_in_that_gap": [{"eV": -1.59, "state": "filled", "states_on_the_near_atoms": 2.7, "mostly_on": ["N249"]}], "bader_electrons_gained_by_the_electrode": -0.4, "bader_charges": {"N249": -1.73, "Hf142": 2.69, "Hf165": 2.71, "Hf164": 2.72}, "their_changes_from_the_clean_stack": {"Hf142": -0.09, "Hf165": -0.08, "Hf164": -0.06}, "spin_on_the_near_atoms_muB": 0.0, "shift_of_the_oxide's_bands_eV_by_distance_from_that_interface": {"4 Å": 0.16, "7 Å": 0.29, "11 Å": 0.33, "14 Å": 0.25, "17 Å": 0.15}}, "r²SCAN": {"oxide_edges_nearest_the_defect_in_the_clean_stack_eV": {"valence": -2.39, "conduction": 2.19}, "those_edges_as_the_layer_of_defects_shifts_them_eV": {"valence": -2.06, "conduction": 2.53}, "peaks_that_it_adds_in_that_gap": [{"eV": -1.44, "state": "filled", "states_on_the_near_atoms": 3.4, "mostly_on": ["N249"]}], "bader_electrons_gained_by_the_electrode": -0.38, "bader_charges": {"N249": -1.67, "Hf142": 2.63, "Hf165": 2.65, "Hf164": 2.67}, "their_changes_from_the_clean_stack": {"Hf142": -0.09, "Hf165": -0.08, "Hf164": -0.06}, "spin_on_the_near_atoms_muB": 0.0, "shift_of_the_oxide's_bands_eV_by_distance_from_that_interface": {"4 Å": 0.16, "7 Å": 0.28, "11 Å": 0.32, "14 Å": 0.24, "17 Å": 0.14}}}, "run_times": ["search of the defect's forms with the learned potential PET-MAD (248 atoms): 120 s on 16 vCPUs (AMD EPYC).", "relaxation with r²SCAN (248 atoms): 144 s on 16 vCPUs (AMD EPYC).", "single point with r²SCAN, 2 runs (248 atoms): 320 to 810 s each on 32 vCPUs (AMD EPYC).", "relaxation with r²SCAN, 3 runs (248 atoms): 1,335 to 1,606 s each on 32 vCPUs (AMD EPYC 9755, Intel Xeon).", "relaxations with a learned potential, and not DFT (248 atoms): 8 s on one shared H100.", "single point with r²SCAN, 2 runs (248 atoms): 21 to 69 s each on one H100.", "single point with HSE06, 2 runs (248 atoms): 312 to 614 s each on one H200.", "relaxation with HSE06 (248 atoms): 168 s on one H200.", "relaxation with HSE06, 2 runs (248 atoms): 135 to 191 s each on one H100.", "single point with HSE06 (248 atoms): 325 s on one H100.", "single point with LAK (248 atoms): 2,996 s on 32 vCPUs (AMD EPYC).", "single point with LAK (248 atoms): 74 s on one H100."]}